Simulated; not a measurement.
{"formula": "ZrGeSe3S", "space_group": "Cmc2_1", "property": "orbital make-up of the electronic states", "method": {"name": "r²SCAN+rVV10, with Löwdin's projections of the states", "program": "our DFT code", "known_error": "In our tests on 61 crystals, our DFT code and VASP agreed within 0.05 eV on a centre and 1 point on a share nine times in ten, but another choice of orbitals often changes a share by 10 to 60% of itself, and typically moves a centre by 0.1 eV, or by 0.3 for an early metal's d and 0.7 for a metal's p."}, "notes": ["Our DFT code projects the states on free atoms' orbitals, made orthogonal by Löwdin's method, and our own script averages over energy, so counts and shares are approximate.", "A shell's centre is the mean energy of the middle 80% of its filled states, over all its element's atoms, and its marks are the means around their 10% and 90% points. Its count includes its share of the bonds, so a formally empty shell has one too.", "Energies are from the valence-band top, and states are counted down to −17 eV. A shell may have gaps between its marks, so its centre is a mean and needn't be a level. Weight in a distant band can pull a mark far out, and the centre too.", "The shares of the highest filled and the lowest empty state are means over any states that are degenerate with them. Those within 0.3 eV can differ, since a flatter band nearby can outweigh that state.", "The rest of the states lies in shells that aren't named, such as most elements' outer s, or in no orbital, as between the atoms. Most metals' empty p shells aren't projected on, so their neighbours' counts and shares take in part of that weight.", "These states are calculated without spin–orbit coupling, which would split Se 4p."], "caution": "The crystal's structure or ground state is in some doubt; see the notes after the results.", "values": {"filled_shells": {"Zr 4d": {"electrons_per_atom": 2.8, "centre_eV": null, "lower_mark_eV": null, "upper_mark_eV": -1.2}, "Ge 4s": {"electrons_per_atom": 1.6, "centre_eV": -8.09, "lower_mark_eV": -13.6, "upper_mark_eV": -2.6}, "Ge 4p": {"electrons_per_atom": 2.2, "centre_eV": null, "lower_mark_eV": null, "upper_mark_eV": -1.3}, "Se 4p": {"electrons_per_atom": 4.3, "centre_eV": -3.01, "lower_mark_eV": -5.9, "upper_mark_eV": -1.2}, "S 3p": {"electrons_per_atom": 4.3, "centre_eV": -3.95, "lower_mark_eV": -6.3, "upper_mark_eV": -1.7}}, "shares_within_0.3_eV_of_the_valence_band_top_percent": {"Se 4p": 57, "Zr 4d": 17, "Ge 4p": 11, "Ge 4s": 6, "S 3p": 6, "the rest": 2}, "shares_within_0.3_eV_of_the_conduction_band_bottom_percent": {"Zr 4d": 65, "Se 4p": 15, "S 3p": 7, "Ge 4p": 4, "Ge 4s": 1, "the rest": 7}, "shares_of_the_highest_filled_state_percent": {"Se 4p": 60, "Zr 4d": 16, "Ge 4p": 10, "Ge 4s": 6, "S 3p": 5, "the rest": 2}, "shares_of_the_lowest_empty_state_percent": {"Zr 4d": 61, "Se 4p": 14, "S 3p": 10, "Ge 4p": 5, "Ge 4s": 3, "the rest": 8}}, "structure": {"cell": {"a": 3.7, "b": 14.892, "c": 10.46}, "sites": [["Zr", "4a", 0, 0.1506, 0], ["Ge", "4a", 0, 0.2769, 0.2042], ["Se", "4a", 0, 0.1158, 0.7324], ["Se", "4a", 0, 0.2228, 0.4255], ["Se", "4a", 0, 0.4842, 0.4804], ["S", "4a", 0, 0.4042, 0.6603]], "relaxed_in": "r²SCAN+rVV10", "starting_structure": "a calculated one from the Open Quantum Materials Database"}, "ground_state": {"method": "r²SCAN+rVV10", "program": "our DFT code", "energy_above_hull_meV_per_atom": 52, "magnetic_order": "none"}, "notes_on_the_results": {"notes": ["Part of Zr 4d lies far down, among the s bands, which pull its lower mark down to −9.7 eV, and can pull its centre too, which comes out at −3.18 eV, so neither is given as a value.", "Part of Ge 4p lies far down, among the s bands, which pull its lower mark down to −13.0 eV, and can pull its centre too, which comes out at −4.43 eV, so neither is given as a value.", "The remaining notes are on the crystal's structure and ground state.", "At its size, the gap in r²SCAN+rVV10 is typically 20 to 40% too narrow, by our tests, and can be under half the real one."]}, "run_times": {"this_property": ["Our DFT code, r²SCAN+rVV10 single point with density of states (12 atoms, 192 k-points, 1,536-point k-mesh for the density of states): 1.7 min on 16 vCPUs (AMD EPYC)."]}}